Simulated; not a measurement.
{"formula": "Fe2AlO4", "space_group": "Fd-3m", "property": "surface energy and work function", "of": {"face": "(1 1 1)", "terminations": ["Fe, with Al at 0.60 Å beneath it as cut", "Al, with 4 O at 0.59 Å beneath it as cut"]}, "method": {"name": "r²SCAN on a slab", "program": "dft", "known_error": "In our r²SCAN tests on four faces of Fe and Ni, work functions were 0.25 to 1.0 eV too low, and Fe's mean surface energy matched measurement; other magnets' are untested."}, "notes": ["The slab was started in the crystal's magnetic order, and no other was tried at the face.", "The surface stress is rough: in our test on one face of a metal, it went from 0.8 to 1.9 N/m with the mesh and the thickness.", "The moments are sizes, for each element's outermost atoms, however deep those lie. Each is within a sphere whose radius is about 0.4 of its atom's shortest bond, so a change in that bond at the face changes the value by that alone.", "The cut breaks 10.1 Fe–O (2.07 Å) and 6.8 Al–O (1.79 Å) bonds per nm², for the two new faces together.", "The slab's two sides differ, so its energy and stress are their means, and any pair of numbers is in the order of the terminations.", "The slab's atoms weren't shaken in DFT, so any distortion that orders the orbitals at the face may have been missed. In our tests with a U on six faces whose ions have a choice of orbitals, shaking lowered two surface energies, by 12 and 23%.", "The slab is bare and stoichiometric. A learned potential (PET-OMat) chose its cut and starting positions, from which r²SCAN relaxed it, with its middle held. A reconstruction may have been missed, and no other thickness was tried.", "The remaining notes are on the crystal's structure and ground state.", "Without a U, r²SCAN can turn an insulating oxide or halide with moments into a metal.", "r²SCAN can give a metal moments that are too large, or that the real one lacks, and can choose the wrong order.", "r²SCAN puts the magnetic metals Cr, Fe and Co too low in energy beside many of their compounds, so this crystal's energy above the hull may be too high."], "caution": "Some of these results are doubtful; see the notes after them.", "structure": {"origin_choice": 2, "cell": {"a": 8.266}, "sites": [["Fe", "16c", 0, 0, 0], ["Al", "8b", 0.375, 0.375, 0.375], ["O", "32e", 0.2503, 0.2503, 0.2503]], "relaxed_in": "r²SCAN", "starting_structure": "a calculated one from the Materials Project", "slab": {"atoms": 42, "thickness_A": 14.3, "surface_cell": {"a": 5.85, "b": 5.85, "gamma": 120.0}}}, "values": {"mean_surface_energy_J_per_m2": 1.9, "work_function_eV": [3.02, 4.57], "mean_tensile_surface_stress_averaged_over_directions_N_per_m": -3.6, "outer_atoms_move_out_from_slab_middle_A": [{"Fe": -0.26}, {"Al": -0.48}], "moment_within_spheres_of_topmost_atoms_μB": [{"Fe": 3.17}, {"Fe": 3.82}], "their_moment_within_spheres_in_the_crystal_μB": [{"Fe": 3.75}, {"Fe": 3.75}]}, "ground_state": {"method": "r²SCAN", "program": "dft", "energy_above_hull_meV_per_atom": 65, "magnetic_order": "ferromagnetic"}, "notes_on_the_results": {"notes": ["In r²SCAN+U (U = 2.5 eV on Fe) the crystal has a gap of 0.14 eV. Here it's relaxed and cut without the U, which our slabs keep only for closed shells, or for magnets with a clear gap. The slab's d or f electrons may still have settled in other orbitals than the crystal's, which isn't checked directly.", "Another cut of this face gives 1.76 J/m².", "Another cut of this face gives 1.84 J/m².", "The remaining notes are on the crystal's structure and ground state.", "The Fe ions lie on a symmetry axis and, by a rough count from the net moment, may have their d level partly filled, and no run started from a Jahn–Teller distortion that alternates from ion to ion. So r²SCAN could have missed a gap that needs such a distortion, or an order of the orbitals or charges."]}, "run_times": {"this_property": ["The learned potential PET-OMat, first guess at the structure, which DFT may not use (14 atoms): 13 s on 4 vCPUs (AMD EPYC).", "The learned potential PET-OMat, screening and relaxations of candidate slabs, 4 runs: from 94 s (at most 96 atoms, 1 face) to 6.9 min (at most 96 atoms, 6 faces) on 16 vCPUs (AMD EPYC), summing to 19 min.", "r²SCAN relaxation in a fixed cell, 6 runs (spin-polarised, cell with vacuum): from 82 s (56 atoms, 35 k-points, 7 steps) to 10 min (42 atoms, 49 k-points, 10 steps) on 16 vCPUs, summing to 23 min.", "r²SCAN single point, 10 runs (spin-polarised): from 42 s (14 atoms, 1,610 k-points) to 3.4 min (84 atoms, 60 k-points, cell with vacuum) on 16 vCPUs, summing to 17 min.", "Together these used 16 vCPU-hours.", "These runs were for 6 cuts of its faces together."]}}